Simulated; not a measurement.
{"formula": "LaMg7Zn5", "space_group": "Imm2", "property": "optical response and colour of a metal", "method": {"name": "r²SCAN", "program": "dft", "known_error": "In our tests on 21 metals, its reflectance near 633 nm missed the measured one by 4 percentage points in the median, but by 19 to 28 in copper, TiN and AuAl₂, and in an earlier test by 38 in VN."}, "notes": ["The spectrum is that of independent particles, without local fields or spin–orbit coupling. The free electrons' damping isn't calculated, but taken as 0.1 eV. The transitions between bands are smeared by 0.1 eV, and their lifetimes, which would smooth peaks and dips, are left out.", "A reflectance is a flat surface's at normal incidence, and the colour is that of its mirror reflection in daylight. They and ε are means over polarisations. The film is free-standing and has that mean ε, and the sunlight is AM1.5G. The sphere is far smaller than the wavelength, and a value for a range is a mean over photon energy.", "r²SCAN misplaces the f levels of La, so the transitions from or to them are unreliable.", "The lowest plasmon is taken as the first energy at which ε₁ rises through zero with an ε₂ under 2, or under 5 if that zero is sharp. The strongest peak of energy loss can lie far higher. Over 8 eV ε₁ often grazes zero, so the plasmon can be many eV wide, and another zero could have counted. Its energy hasn't been tested against measurement."], "structure": {"cell": {"a": 5.43, "b": 9.62, "c": 9.727}, "sites": [["La", "2a", 0, 0, 0], ["Mg", "2a", 0, 0, 0.3422], ["Mg", "2a", 0, 0, 0.6462], ["Mg", "2b", 0, 0.5, 0.2734], ["Mg", "4d", 0, 0.291, 0.4983], ["Mg", "4d", 0, 0.349, 0.9914], ["Zn", "2b", 0, 0.5, 0.7113], ["Zn", "8e", 0.249, 0.2555, 0.7463]], "relaxed_in": "r²SCAN", "starting_structure": "a calculated one from the Alexandria database"}, "values": {"unscreened_plasma_energy_of_free_electrons_eV": 4.49, "least_unscreened_plasma_energy_over_polarisations_eV": 3.67, "polarisation_of_plasmon_and_onset": "along a", "lowest_plasmon_eV": 11.58, "interband_onset_eV": null, "reflectance_percent": {"450 nm": 72, "550 nm": 77, "633 nm": 77, "650 nm": 77}, "permittivity_at_633_nm": {"ε1": -24, "ε2": 27}, "interband_ε2": {"0.5 eV": 88, "0.75 eV": 65, "1 eV": 52, "1.25 eV": 58, "1.5 eV": 54, "2 eV": 25, "3 eV": 10, "5 eV": 2.8}, "plasmonic_quality_−ε1/ε2_at_633_nm": 0.91, "colour_CIELAB": {"L*": 90, "a*": -1, "b*": 3, "C*": 3}, "sunlight_absorbed_by_an_opaque_piece_percent": 26, "daylight_through_a_10_nm_film_percent": 16, "width_of_hyperbolic_range_eV": 0.0, "absorption_of_a_small_sphere_in_water_um2_per_um3": {"400 to 700 nm": 10, "700 to 1350 nm": 2.5}, "mean_interband_ε2_from_800_to_2500_nm": 61}, "ground_state": {"method": "r²SCAN", "program": "dft", "energy_above_hull_meV_per_atom": 1, "magnetic_order": "none"}, "notes_on_the_results": {"notes": ["The free electrons' plasma energy is 4.49 eV (5.8 along a, 3.7 along b and 3.7 along c). The plasmon is given for light polarised along a, where the crystal conducts best. That polarisation's ε₁ first rises through zero at 0.99 eV, but with an ε₂ of 53 that is too damped to count as a plasmon. The lowest zero that is sharp, or has little loss, is the plasmon at 11.58 eV.", "For light polarised along a, the ε₂ of the transitions between bands is already over 1 at 0.3 eV, the lowest energy that is looked at, so no onset is given. A clear window, in which it stays under 1 just above the plasmon, is looked for only where the plasmon lies under 5 eV.", "At 633 nm, depending on the polarisation, it reflects 80% along a, 76% along b and 76% along c, a contrast of 4 points.", "The absorption of a small sphere of it in water has no strong, clear peak between 0.5 and 5 eV, but rises to 133 μm² per μm³ by 5 eV. The sphere's plasmon needs ε₁ near −3.5 and a small ε₂.", "From 1.00 eV to 1.24 eV, ε₁ is negative for one polarisation and positive for another. But to count as hyperbolic it has to be larger in size than ε₂ in both, and no such range is 0.05 eV wide. Within that stretch it comes nearest at 1.16 eV, where ε is −5.3 + 67i along a, 3.9 + 58i along b and −1.5 + 53i along c."]}, "run_times": {"this_property": ["r²SCAN single point with independent-particle optics (13 atoms, 256 k-points, 128-point k-mesh for the optics, 159 bands, k·p interpolation between the k-points): 2.9 min on 4 vCPUs (AMD EPYC)."]}}